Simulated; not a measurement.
{"film": "amorphous Si₂N₂O", "gas": "Kr", "method": "Plane-wave PAW DFT in VASP 6.6.1, at Γ, in fixed periodic cells with one neutral molecule or atom of the gas. The learned potential PET-MAD-S 1.6, with D3, proposed the sites and paths, and chose the optimiser's steps. Any structure here was then relaxed on r²SCAN+rVV10's own forces, with a cutoff of 400 eV and VASP's standard PAW datasets for most non-metals. Those settings also gave the vibrations, and leave multiple bonds such as N₂'s about 1% too long. Energies are single points at those structures, with more accurate datasets and a cutoff of 600 eV, in r²SCAN+rVV10, rev-vdW-DF2, PBE0-D3(BJ) and r²SCAN. The last lacks long-range dispersion, and any of them may prefer another site or path than the first's. Spin is assumed to be absent. Energies have no zero-point or thermal term, unless they say so.", "cells": "The film is modelled by 6 periodic cells, with no surface, which were chosen from 32 for a low energy, a wide gap and few dangling bonds. First the learned potential PET-MAD-S 1.6 quenched 1 from the melt at a median of about 60 K/ps, with springs to keep hot anions from pairing; learned NEP potentials quenched 5 from the melt at a median of about 4 K/ps and a chosen density, with springs against gas molecules, and the learned PET-MAD-S 1.6 annealed those. r²SCAN, in an earlier build of our DFT code, then aged each by keeping whichever of over 100 local disturbances lowered it, and r²SCAN+rVV10 relaxed it to zero stress. This case tried 5 of them, with their atoms relaxed again in VASP.", "check_against_measurements": "This case has no verdict of its own. r²SCAN+rVV10's medians, with zero-point energy, were compared with measurements by marks that were set beforehand. For He, Ne, H₂, O₂, Ar and N₂ in plain, melt-quenched amorphous SiO₂ they're 0.07 eV from silica glass's heats of solution on average, and five bind too strongly. That passes the mark of 0.1 eV, but is 64% of their mean size, so it shows little more than that they're small. SiO₂ of ordinary density that was built by bond switching does the same.", "known_errors": "These are in r²SCAN+rVV10, with percentages of the values' mean size. A case's cells scatter by 0.12 eV (33%) on average, as a standard deviation, so a median of five is itself rough. In cells of 22 films, nearly all of light elements, eight k-points, relaxing at the final settings, or single points in a second code (our DFT code) each moved the value by at most 0.006 eV (under 2%) on average, as did eight copies of the cell with one molecule, in the learned potential. A harder search from another seed found a site more than 0.05 eV lower in 1 of 30 cells, by 0.38 eV (57% of that one).", "film_alone": {"atoms_in_a_cell": {"N": 44, "O": 22, "Si": 44}, "density_g_per_cm3": 2.83, "median_gap_at_Γ_eV": {"r²SCAN+rVV10": 3.74, "rev-vdW-DF2": 3.25, "PBE0-D3(BJ)": 5.47, "r²SCAN": 3.81}}, "definitions": "A cell's energy of solution is that of moving one molecule or atom from the vacuum to the lowest site found in that cell, and is negative where it binds. The gas has to stay whole, with no new covalent bond, though it may bind to a metal's ion, and H₂O, NH₃, HF and H₂ to any cation. The potential relaxed it from dozens of starts in each cell, and r²SCAN+rVV10 from the lowest few of those. A real film also has rare sites that cells so small lack, which could hold the first of a gas more tightly. The gas's vibrations are harmonic, with the film held. One whose force constant is negative or under 0.05 eV/Å² is listed as soft, and is raised to that wherever it's used. The film's strain energy is that of its atoms as they stand, with the gas taken away, minus the relaxed film's. Two of the film's atoms count as bonded up to 0.33 Å beyond their covalent radii's sum, but not a metal to a metal, Si or Ge, nor two cations that only share an edge. A bond is listed as broken or made only if their distance also changes by more than 0.5 Å.", "cells_with_a_value": 5, "median_energy_of_solution_eV": {"r²SCAN+rVV10": 0.6, "rev-vdW-DF2": 0.67, "PBE0-D3(BJ)": 0.52, "r²SCAN": 0.98}, "methods_with_dispersion_agree": {"on_the_sign": true, "spread_eV": 0.15, "as_a_percent_of_r²SCAN+rVV10's": 25}, "r²SCAN+rVV10's_median_with_the_gas's_zero-point_energy_eV": 0.62, "by_cell": {"cell 1": {"energy_above_the_free_gas_eV": {"r²SCAN+rVV10": 0.38, "rev-vdW-DF2": 0.46, "PBE0-D3(BJ)": 0.35, "r²SCAN": 0.75}, "r²SCAN+rVV10": {"zero-point_energy_above_the_free_gas's_eV": 0.02, "gas's_wavenumbers_per_cm": [80, 110, 130], "nearest_contacts_Å": "Kr···O 2.82, Kr···O 2.84, Kr···O 2.90, Kr···O 3.14, Kr···Si 3.16, Kr···N 3.20", "gas's_Bader_charge": 0.02, "from_its_centre_to_the_untouched_film's_nearest_atom_Å": 2.63, "film's_largest_move_Å": "O 0.19", "film's_strain_energy_eV": 0.16, "film's_bonds_changed": "none", "film's_atoms_within_4_Å_of_that_centre": "O -2.04 1.91 0.36; O -0.09 -1.69 -2.29; O -1.61 -2.03 1.30; O 2.52 0.92 1.64; Si 2.65 1.71 0.25; N 2.95 0.61 -1.06; O 0.03 2.05 2.48; Si -1.28 2.55 1.64; N 1.51 2.91 -0.27; O -0.75 2.83 -1.73; N 2.96 -1.60 0.66; Si 1.20 -2.61 -1.90; N 1.11 -3.26 -0.34; N 0.87 -2.21 2.55; Si 1.84 -2.81 1.16; N -2.82 -2.07 -1.23; Si 0.00 3.68 -0.56; Si -1.58 -2.29 -2.57; Si -0.83 -2.59 2.62; Si 3.55 -1.04 -0.92; Si 3.29 -0.48 1.89; N -3.82 0.04 0.23; N 2.64 -1.80 -2.17; O 1.39 1.08 -3.51; Si -2.80 -2.74 0.44"}}, "cell 2": {"energy_above_the_free_gas_eV": {"r²SCAN+rVV10": 0.96, "rev-vdW-DF2": 1.05, "PBE0-D3(BJ)": 0.91, "r²SCAN": 1.34}, "r²SCAN+rVV10": {"zero-point_energy_above_the_free_gas's_eV": 0.02, "gas's_wavenumbers_per_cm": [110, 130, 150], "nearest_contacts_Å": "Kr···O 2.74, Kr···O 2.75, Kr···O 2.83, Kr···N 2.98, Kr···N 3.18, Kr···O 3.22", "gas's_Bader_charge": 0.0, "from_its_centre_to_the_untouched_film's_nearest_atom_Å": 2.52, "film's_largest_move_Å": "O 0.25", "film's_strain_energy_eV": 0.29, "film's_bonds_changed": "none", "film's_atoms_within_4_Å_of_that_centre": "O 1.63 -0.72 2.07; O -2.14 1.26 1.19; O 0.75 -0.66 -2.65; N -0.77 -2.63 -1.17; N -0.07 1.92 -2.53; O -2.81 -1.35 0.80; N 2.45 1.87 -0.97; N 0.20 3.24 0.04; Si 0.45 -2.23 -2.35; Si -2.71 -0.08 1.87; Si 1.08 2.79 -1.46; Si 1.71 0.73 2.81; Si 0.34 -3.39 -0.07; N 1.60 -2.78 -1.18; N 2.20 1.96 1.74; O -2.55 -0.78 -2.16; N 0.17 1.61 3.04; Si 0.75 2.88 1.77; N -2.80 1.80 -1.47; Si -2.87 2.29 0.19; Si 0.56 0.66 -3.60; Si -2.30 -2.36 -1.77; N 0.74 -3.31 1.64; N -1.82 -0.39 3.30; Si 1.68 -2.25 2.59; Si -1.60 2.68 -2.44; Si 3.34 2.10 0.50"}}, "cell 3": {"energy_above_the_free_gas_eV": {"r²SCAN+rVV10": 0.6, "rev-vdW-DF2": 0.67, "PBE0-D3(BJ)": 0.52, "r²SCAN": 0.98}, "r²SCAN+rVV10": {"zero-point_energy_above_the_free_gas's_eV": 0.02, "gas's_wavenumbers_per_cm": [70, 110, 140], "nearest_contacts_Å": "Kr···N 2.81, Kr···N 2.95, Kr···O 3.01, Kr···O 3.06, Kr···N 3.09, Kr···O 3.23", "gas's_Bader_charge": 0.0, "from_its_centre_to_the_untouched_film's_nearest_atom_Å": 2.68, "film's_largest_move_Å": "Si 1.34", "film's_strain_energy_eV": 0.15, "film's_bonds_changed": {"broken": {"Si–N": 2}, "made": {"Si–N": 2}}, "film's_atoms_within_4_Å_of_that_centre": "N -1.41 2.43 0.09; N -1.32 -2.62 0.31; O 1.54 -1.76 -1.90; O 2.76 -1.30 0.16; N 2.51 0.97 -1.52; O -0.96 -1.89 -2.44; Si 2.03 -0.34 -2.52; N -0.43 -1.23 3.01; Si -1.92 -2.40 -1.24; N 1.97 0.31 2.69; Si -1.37 -2.33 2.03; Si -1.07 2.70 1.77; Si 2.99 -0.59 1.60; N -1.89 1.44 2.55; Si -3.05 1.79 -0.08; Si 2.41 -2.56 -0.76; N 0.52 2.81 2.34; N 1.06 0.68 -3.55; Si 1.27 -1.11 3.39; Si -1.25 0.23 3.59; Si -0.85 3.55 -1.10; Si 1.79 2.08 -2.69; N -3.87 0.33 0.49; N 0.40 3.15 -2.35"}}, "cell 4": {"energy_above_the_free_gas_eV": {"r²SCAN+rVV10": 1.4, "rev-vdW-DF2": 1.54, "PBE0-D3(BJ)": 1.27, "r²SCAN": 1.76}, "r²SCAN+rVV10": {"zero-point_energy_above_the_free_gas's_eV": 0.02, "gas's_wavenumbers_per_cm": [70, 140, 180], "nearest_contacts_Å": "Kr···O 2.65, Kr···O 2.72, Kr···O 2.76, Kr···Si 2.77, Kr···O 2.80, Kr···O 3.09", "gas's_Bader_charge": 0.02, "from_its_centre_to_the_untouched_film's_nearest_atom_Å": 2.4, "film's_largest_move_Å": "O 0.28", "film's_strain_energy_eV": 0.46, "film's_bonds_changed": "none", "film's_atoms_within_4_Å_of_that_centre": "O 0.38 -1.39 -2.23; O -2.19 -1.31 0.93; O -0.48 2.20 1.59; Si 1.13 2.18 1.29; O 2.08 0.95 1.61; O -0.08 -3.06 0.43; N -0.01 1.18 -2.91; Si -1.22 -2.53 1.43; N 1.42 2.80 -0.35; Si 1.32 2.17 -1.91; Si 1.20 -0.24 -2.98; N -2.55 -0.47 -1.99; N -0.28 -1.86 2.68; N 2.41 0.83 -2.37; Si -1.77 0.84 -2.90; Si 0.27 -3.15 -2.13; N 1.85 -3.29 -1.15; Si 1.47 -3.64 0.50; Si -3.74 -0.89 1.03"}}, "cell 5": {"energy_above_the_free_gas_eV": {"r²SCAN+rVV10": -0.32, "rev-vdW-DF2": -0.27, "PBE0-D3(BJ)": -0.32, "r²SCAN": 0.02}, "r²SCAN+rVV10": {"zero-point_energy_above_the_free_gas's_eV": 0.01, "gas's_wavenumbers_per_cm": [40, 60, 90], "nearest_contacts_Å": "Kr···O 3.26, Kr···N 3.38, Kr···O 3.39, Kr···O 3.40, Kr···N 3.47, Kr···O 3.50", "gas's_Bader_charge": 0.0, "from_its_centre_to_the_untouched_film's_nearest_atom_Å": 3.21, "film's_largest_move_Å": "O 0.05", "film's_strain_energy_eV": 0.01, "film's_bonds_changed": "none", "film's_atoms_within_4_Å_of_that_centre": "O 1.43 0.49 2.89; N 1.13 -0.63 -3.12; O -3.03 -1.26 0.84; O -1.05 1.38 2.92; N -0.49 -1.43 3.12; O 0.71 3.08 -1.48; Si -0.04 0.23 3.50; N -3.20 0.01 -1.47; N -1.11 1.62 -2.94; N -1.28 -1.17 -3.08; N 3.35 0.92 0.72; O -0.59 -3.40 0.98; O 1.74 -2.54 1.84; Si 0.17 -2.79 2.31; Si -0.32 0.24 -3.67; Si -2.75 -1.48 -2.21; Si 0.19 -2.10 -3.25; Si 2.98 0.65 2.41; Si -3.89 -0.03 0.13; O -3.61 1.43 0.76"}}}, "notes_on_the_results": {"doubts": ["At cell 3's lowest site, the film has settled 0.03 eV below its first form, even with the gas taken out, so that energy counts from the settled film."]}, "run_times": ["r²SCAN+rVV10 relaxation and vibrations of the free gas, in VASP (1 atoms): 47 s on 16 vCPUs (AMD EPYC).", "single points in r²SCAN+rVV10, then rev-vdW-DF2, then r²SCAN, then PBE0-D3(BJ), in VASP, 17 runs (1 to 111 atoms): 177 to 1,944 s each on 16 vCPUs (AMD EPYC, Intel Xeon).", "r²SCAN+rVV10 relaxation of the film alone, in VASP, 11 runs (110 atoms): 142 to 732 s each on 16 vCPUs (AMD EPYC, Intel Xeon).", "the search for sites and paths with the learned potential PET-MAD-S 1.6, 5 runs (111 atoms): 1,522 to 4,991 s each on 16 vCPUs (AMD EPYC, Intel Xeon).", "r²SCAN+rVV10 relaxation of the gas at a site, in VASP, 11 runs (111 atoms): 112 to 218 s each on 16 vCPUs (AMD EPYC, Intel Xeon).", "r²SCAN+rVV10 search for the saddle at a top, in VASP, 16 runs (111 atoms): 266 to 567 s each on 16 vCPUs (AMD EPYC, Intel Xeon).", "r²SCAN+rVV10 relaxations from both sides of the highest top, in VASP, 5 runs (111 atoms): 844 to 1,584 s each on 16 vCPUs (AMD EPYC, Intel Xeon).", "single points in r²SCAN+rVV10, in VASP, 10 runs (110 atoms): 174 to 318 s each on 16 vCPUs (AMD EPYC, Intel Xeon).", "r²SCAN+rVV10 vibrations of the gas in the held film, in VASP, 10 runs (111 atoms): 293 to 538 s each on 16 vCPUs (AMD EPYC, Intel Xeon)."]}